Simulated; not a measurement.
{"material": "amorphous Sr₀.₇Mg₀.₃O₁ on GaN", "family": "amorphous insulators on GaN and silicon carbide", "design": {"channel": "GaN", "host": "Sr", "guest": "Mg", "share": 0.3, "nitrogen": 0}, "what": "one periodic stack of amorphous Sr₀.₇Mg₀.₃O₁ and GaN(0001), with two interfaces", "formula": "Ga120Mg17Sr40H18N120O66", "method": "Quenched from the melt with the learned potential PET-MAD, and partly relaxed in r²SCAN with the channel's inner planes held. The barriers use this stack's line-up, HSE06 edges for the channel, and dielectric-dependent PBE0 edges for the vibrating glass. The channel is two mirrored halves, whose backs are capped with hydrogen and face each other across a gap.", "check_against_measurements": {"summary": "Barriers for holes were compared with 18 photoemission values from three groups, mostly of simple oxides on GaN. A change of insulator within one group's values was 0.63 eV off, against 1.03 eV for predicting no change, but among the metal oxides alone it was hardly better than predicting no change. Barriers for electrons failed the same check (1.6 eV off, no better than no change), and oxynitrides, the interface's own dipole and the other properties are unchecked.", "properties": {"barrier for holes": {"bar": "missed, with an error in a change of 0.63 eV, where 0.5 was allowed and predicting no change gives 1.03", "least_change_taken_as_resolved": "0.65 eV"}}, "failed": {"barrier for electrons": "an error in a change of 1.63 eV, against a bar of 0.50 and 1.60 for predicting no change"}}, "known_limit": "Against 12 measured cases on GaN and SiC, ten of this method's conduction edges were within about 0.8 eV, as often high as low. MgO's was about 3 eV too low, and that of an oxide of Al and Ti 1.5 eV too high. So a change in the barrier for electrons between insulators was no better than predicting none.", "caveats": ["By our own rule, a cell is partly crystallised if its cations' strongest Bragg peak is over half a perfect crystal's. Glassy ones have 0.15 to 0.4 of it, and some lie between.", "The hybrid's gaps of these glasses can miss those of real films by about 2 eV either way. Silica's is 9.9 eV against a measured 8.9 (Afanas'ev and Stesmans, 2000), and MgO's barriers on GaN are 2.3 eV for holes and 0.1 for electrons, against a measured 1.2 and 2.8 (Supardan and colleagues, 2019)."], "quench_ps": 14.1, "partly_crystallised": false, "strongest_bragg_peak_of_the_cations": 0.232, "barriers_ev": {"electrons": 1.601, "holes": -0.121}, "r2scan_gap_at_one_k_point_ev": 1.084, "largest_force_left_ev_angstrom": 0.087, "structure_from_learned_potential": {"lattice_angstrom": [[9.567, 5.524, 0.0], [-9.567, 5.524, 0.0], [0.0, 0.0, 51.878]], "sites_fractional": [["Ga", 0.0042, 0.499, 0.5403], ["Ga", 0.1702, 0.8314, 0.5399], ["Ga", 0.9968, 0.0026, 0.5423], ["Ga", 0.1641, 0.3328, 0.5323], ["Ga", 0.3278, 0.6645, 0.542], ["Ga", 0.3346, 0.1639, 0.541], ["Ga", 0.4993, 0.4939, 0.5426], ["Ga", 0.6623, 0.8274, 0.5442], ["Ga", 0.5003, 0.0023, 0.5307], ["Ga", 0.6705, 0.3364, 0.5402], ["Ga", 0.8373, 0.6719, 0.542], ["Ga", 0.8207, 0.1556, 0.5452], ["N", 0.1674, 0.6635, 0.5271], ["N", 0.3323, 0.001, 0.5265], ["N", 0.1677, 0.1662, 0.5282], ["N", 0.3348, 0.5009, 0.5286], ["N", 0.4974, 0.831, 0.5291], ["N", 0.5001, 0.3315, 0.5284], ["N", 0.664, 0.6634, 0.5298], ["N", 0.826, 0.9945, 0.5298], ["N", 0.6689, 0.1696, 0.5274], ["N", 0.8377, 0.5033, 0.5284], ["N", 0.0044, 0.8394, 0.529], ["N", 0.9908, 0.3232, 0.5291], ["Ga", 0.1668, 0.6662, 0.4903], ["Ga", 0.3305, 1.0, 0.4891], ["Ga", 0.1663, 0.1637, 0.49], ["Ga", 0.3364, 0.5025, 0.4902], ["Ga", 0.5004, 0.8299, 0.4903], ["Ga", 0.5002, 0.3336, 0.491], ["Ga", 0.667, 0.6665, 0.4918], ["Ga", 0.8319, 0.9992, 0.492], ["Ga", 0.6704, 0.1703, 0.4897], ["Ga", 0.8341, 0.5016, 0.491], ["Ga", 0.9998, 0.8338, 0.4913], ["Ga", 0.9958, 0.3319, 0.4904], ["N", 0.0, 0.5, 0.4784], ["N", 0.1667, 0.8333, 0.4784], ["N", 0.0, 0.0, 0.4784], ["N", 0.1667, 0.3333, 0.4784], ["N", 0.3333, 0.6667, 0.4784], ["N", 0.3333, 0.1667, 0.4784], ["N", 0.5, 0.5, 0.4784], ["N", 0.6667, 0.8333, 0.4784], ["N", 0.5, 0.0, 0.4784], ["N", 0.6667, 0.3333, 0.4784], ["N", 0.8333, 0.6667, 0.4784], ["N", 0.8333, 0.1667, 0.4784], ["Ga", 0.0, 0.5, 0.4407], ["Ga", 0.1667, 0.8333, 0.4407], ["Ga", 0.0, 0.0, 0.4407], ["Ga", 0.1667, 0.3333, 0.4407], ["Ga", 0.3333, 0.6667, 0.4407], ["Ga", 0.3333, 0.1667, 0.4407], ["Ga", 0.5, 0.5, 0.4407], ["Ga", 0.6667, 0.8333, 0.4407], ["Ga", 0.5, 0.0, 0.4407], ["Ga", 0.6667, 0.3333, 0.4407], ["Ga", 0.8333, 0.6667, 0.4407], ["Ga", 0.8333, 0.1667, 0.4407], ["N", 0.1667, 0.6667, 0.4284], ["N", 0.3333, 1.0, 0.4284], ["N", 0.1667, 0.1667, 0.4284], ["N", 0.3333, 0.5, 0.4284], ["N", 0.5, 0.8333, 0.4284], ["N", 0.5, 0.3333, 0.4284], ["N", 0.6667, 0.6667, 0.4284], ["N", 0.8333, 1.0, 0.4284], ["N", 0.6667, 0.1667, 0.4284], ["N", 0.8333, 0.5, 0.4284], ["N", 0.0, 0.8333, 0.4284], ["N", 1.0, 0.3333, 0.4284], ["Ga", 0.1667, 0.6667, 0.3906], ["Ga", 0.3333, 1.0, 0.3906], ["Ga", 0.1667, 0.1667, 0.3906], ["Ga", 0.3333, 0.5, 0.3906], ["Ga", 0.5, 0.8333, 0.3906], ["Ga", 0.5, 0.3333, 0.3906], ["Ga", 0.6667, 0.6667, 0.3906], ["Ga", 0.8333, 1.0, 0.3906], ["Ga", 0.6667, 0.1667, 0.3906], ["Ga", 0.8333, 0.5, 0.3906], ["Ga", 0.0, 0.8333, 0.3906], ["Ga", 1.0, 0.3333, 0.3906], ["N", 0.0, 0.5, 0.3783], ["N", 0.1667, 0.8333, 0.3783], ["N", 0.0, 0.0, 0.3783], ["N", 0.1667, 0.3333, 0.3783], ["N", 0.3333, 0.6667, 0.3783], ["N", 0.3333, 0.1667, 0.3783], ["N", 0.5, 0.5, 0.3783], ["N", 0.6667, 0.8333, 0.3783], ["N", 0.5, 0.0, 0.3783], ["N", 0.6667, 0.3333, 0.3783], ["N", 0.8333, 0.6667, 0.3783], ["N", 0.8333, 0.1667, 0.3783], ["Ga", 0.0, 0.5, 0.3406], ["Ga", 0.1667, 0.8333, 0.3406], ["Ga", 0.0, 0.0, 0.3406], ["Ga", 0.1667, 0.3333, 0.3406], ["Ga", 0.3333, 0.6667, 0.3406], ["Ga", 0.3333, 0.1667, 0.3406], ["Ga", 0.5, 0.5, 0.3406], ["Ga", 0.6667, 0.8333, 0.3406], ["Ga", 0.5, 0.0, 0.3406], ["Ga", 0.6667, 0.3333, 0.3406], ["Ga", 0.8333, 0.6667, 0.3406], ["Ga", 0.8333, 0.1667, 0.3406], ["N", 0.1667, 0.6667, 0.3282], ["N", 0.3333, 1.0, 0.3282], ["N", 0.1667, 0.1667, 0.3282], ["N", 0.3333, 0.5, 0.3282], ["N", 0.5, 0.8333, 0.3282], ["N", 0.5, 0.3333, 0.3282], ["N", 0.6667, 0.6667, 0.3282], ["N", 0.8333, 1.0, 0.3282], ["N", 0.6667, 0.1667, 0.3282], ["N", 0.8333, 0.5, 0.3282], ["N", 0.0, 0.8333, 0.3282], ["N", 1.0, 0.3333, 0.3282], ["H", 0.3333, 1.0, 0.3086], ["H", 0.1667, 0.1667, 0.3086], ["H", 0.3333, 0.5, 0.3086], ["H", 0.5, 0.8333, 0.3086], ["H", 0.6667, 0.6667, 0.3086], ["H", 0.6667, 0.1667, 0.3086], ["H", 0.8333, 0.5, 0.3086], ["H", 0.0, 0.8333, 0.3086], ["H", 1.0, 0.3333, 0.3086], ["Ga", 0.0033, 0.4937, 0.9972], ["Ga", 0.1608, 0.8251, 0.9995], ["Ga", 0.0081, 0.0061, 0.9985], ["Ga", 0.171, 0.3361, 0.999], ["Ga", 0.3368, 0.6734, 0.999], ["Ga", 0.3356, 0.1696, 0.9984], ["Ga", 0.5026, 0.5024, 0.9986], ["Ga", 0.6715, 0.8393, 0.9992], ["Ga", 0.5001, 0.0015, 0.9977], ["Ga", 0.6717, 0.3418, 0.9989], ["Ga", 0.8364, 0.6717, 0.0087], ["Ga", 0.8384, 0.1671, 0.0092], ["N", 0.1652, 0.6605, 0.012], ["N", 0.3322, 0.9984, 0.0108], ["N", 0.1722, 0.1715, 0.0123], ["N", 0.3381, 0.5054, 0.0118], ["N", 0.5045, 0.8394, 0.0121], ["N", 0.5036, 0.3361, 0.0119], ["N", 0.6671, 0.6698, 0.0123], ["N", 0.839, 0.0, 0.0133], ["N", 0.6697, 0.1706, 0.0113], ["N", 0.8399, 0.5042, 0.0123], ["N", 0.0027, 0.839, 0.0136], ["N", 0.005, 0.3345, 0.0134], ["Ga", 0.1668, 0.6657, 0.0494], ["Ga", 0.3332, 0.0001, 0.049], ["Ga", 0.168, 0.1679, 0.0495], ["Ga", 0.334, 0.5011, 0.0493], ["Ga", 0.4998, 0.834, 0.0495], ["Ga", 0.4995, 0.3336, 0.0494], ["Ga", 0.6636, 0.6664, 0.0507], ["Ga", 0.8342, 0.9971, 0.051], ["Ga", 0.6637, 0.1664, 0.0504], ["Ga", 0.8346, 0.498, 0.0505], ["Ga", 0.0033, 0.8368, 0.0511], ["Ga", 0.0041, 0.3367, 0.0511], ["N", 0.0, 0.5, 0.0624], ["N", 0.1667, 0.8333, 0.0624], ["N", 0.0, 0.0, 0.0624], ["N", 0.1667, 0.3333, 0.0624], ["N", 0.3333, 0.6667, 0.0624], ["N", 0.3333, 0.1667, 0.0624], ["N", 0.5, 0.5, 0.0624], ["N", 0.6667, 0.8333, 0.0624], ["N", 0.5, 0.0, 0.0624], ["N", 0.6667, 0.3333, 0.0624], ["N", 0.8333, 0.6667, 0.0624], ["N", 0.8333, 0.1667, 0.0624], ["Ga", 0.0, 0.5, 0.1001], ["Ga", 0.1667, 0.8333, 0.1001], ["Ga", 0.0, 0.0, 0.1001], ["Ga", 0.1667, 0.3333, 0.1001], ["Ga", 0.3333, 0.6667, 0.1001], ["Ga", 0.3333, 0.1667, 0.1001], ["Ga", 0.5, 0.5, 0.1001], ["Ga", 0.6667, 0.8333, 0.1001], ["Ga", 0.5, 0.0, 0.1001], ["Ga", 0.6667, 0.3333, 0.1001], ["Ga", 0.8333, 0.6667, 0.1001], ["Ga", 0.8333, 0.1667, 0.1001], ["N", 0.1667, 0.6667, 0.1125], ["N", 0.3333, 1.0, 0.1125], ["N", 0.1667, 0.1667, 0.1125], ["N", 0.3333, 0.5, 0.1125], ["N", 0.5, 0.8333, 0.1125], ["N", 0.5, 0.3333, 0.1125], ["N", 0.6667, 0.6667, 0.1125], ["N", 0.8333, 1.0, 0.1125], ["N", 0.6667, 0.1667, 0.1125], ["N", 0.8333, 0.5, 0.1125], ["N", 0.0, 0.8333, 0.1125], ["N", 1.0, 0.3333, 0.1125], ["Ga", 0.1667, 0.6667, 0.1502], ["Ga", 0.3333, 1.0, 0.1502], ["Ga", 0.1667, 0.1667, 0.1502], ["Ga", 0.3333, 0.5, 0.1502], ["Ga", 0.5, 0.8333, 0.1502], ["Ga", 0.5, 0.3333, 0.1502], ["Ga", 0.6667, 0.6667, 0.1502], ["Ga", 0.8333, 1.0, 0.1502], ["Ga", 0.6667, 0.1667, 0.1502], ["Ga", 0.8333, 0.5, 0.1502], ["Ga", 0.0, 0.8333, 0.1502], ["Ga", 1.0, 0.3333, 0.1502], ["N", 0.0, 0.5, 0.1625], ["N", 0.1667, 0.8333, 0.1625], ["N", 0.0, 0.0, 0.1625], ["N", 0.1667, 0.3333, 0.1625], ["N", 0.3333, 0.6667, 0.1625], ["N", 0.3333, 0.1667, 0.1625], ["N", 0.5, 0.5, 0.1625], ["N", 0.6667, 0.8333, 0.1625], ["N", 0.5, 0.0, 0.1625], ["N", 0.6667, 0.3333, 0.1625], ["N", 0.8333, 0.6667, 0.1625], ["N", 0.8333, 0.1667, 0.1625], ["Ga", 0.0, 0.5, 0.2003], ["Ga", 0.1667, 0.8333, 0.2003], ["Ga", 0.0, 0.0, 0.2003], ["Ga", 0.1667, 0.3333, 0.2003], ["Ga", 0.3333, 0.6667, 0.2003], ["Ga", 0.3333, 0.1667, 0.2003], ["Ga", 0.5, 0.5, 0.2003], ["Ga", 0.6667, 0.8333, 0.2003], ["Ga", 0.5, 0.0, 0.2003], ["Ga", 0.6667, 0.3333, 0.2003], ["Ga", 0.8333, 0.6667, 0.2003], ["Ga", 0.8333, 0.1667, 0.2003], ["N", 0.1667, 0.6667, 0.2126], ["N", 0.3333, 1.0, 0.2126], ["N", 0.1667, 0.1667, 0.2126], ["N", 0.3333, 0.5, 0.2126], ["N", 0.5, 0.8333, 0.2126], ["N", 0.5, 0.3333, 0.2126], ["N", 0.6667, 0.6667, 0.2126], ["N", 0.8333, 1.0, 0.2126], ["N", 0.6667, 0.1667, 0.2126], ["N", 0.8333, 0.5, 0.2126], ["N", 0.0, 0.8333, 0.2126], ["N", 1.0, 0.3333, 0.2126], ["H", 0.3333, 1.0, 0.2323], ["H", 0.1667, 0.1667, 0.2323], ["H", 0.3333, 0.5, 0.2323], ["H", 0.5, 0.8333, 0.2323], ["H", 0.6667, 0.6667, 0.2323], ["H", 0.6667, 0.1667, 0.2323], ["H", 0.8333, 0.5, 0.2323], ["H", 0.0, 0.8333, 0.2323], ["H", 1.0, 0.3333, 0.2323], ["O", 0.7754, 0.2939, 0.6691], ["O", 0.5045, 0.5057, 0.9629], ["O", 0.0992, 0.9385, 0.6793], ["O", 0.2183, 0.8349, 0.5731], ["Sr", 0.3498, 0.5616, 0.7178], ["Sr", 0.0123, 0.3252, 0.6795], ["Sr", 0.6847, 0.0447, 0.6737], ["Mg", 0.8605, 0.5105, 0.5856], ["O", 0.8278, 0.7068, 0.9147], ["O", 0.1639, 0.1723, 0.8367], ["O", 0.7915, 0.7477, 0.8108], ["O", 0.765, 0.1257, 0.5785], ["Sr", 0.2859, 0.2463, 0.7933], ["O", 0.4164, 0.0272, 0.817], ["Sr", 0.2067, 0.5516, 0.7848], ["O", 0.3143, 0.5096, 0.9146], ["Sr", 0.6432, 0.2487, 0.7154], ["Sr", 0.9945, 0.6732, 0.655], ["O", 0.6237, 0.8014, 0.579], ["O", 0.5452, 0.3885, 0.7935], ["O", 0.428, 0.7849, 0.7835], ["O", 0.5554, 0.9988, 0.6319], ["O", 0.1202, 0.9671, 0.7899], ["Mg", 0.7917, 0.6669, 0.8433], ["Sr", 0.6345, 0.8569, 0.8672], ["O", 0.8195, 0.0478, 0.8495], ["O", 0.3246, 0.468, 0.8134], ["Sr", 0.5579, 0.632, 0.7935], ["Mg", 0.6428, 0.3519, 0.6602], ["Sr", 0.4006, 0.3843, 0.6538], ["Sr", 0.3157, 0.7168, 0.8979], ["O", 0.3891, 0.7442, 0.8538], ["O", 0.5048, 0.7837, 0.6915], ["Sr", 0.6615, 0.8842, 0.7361], ["O", 0.4727, 0.4646, 0.5782], ["O", 0.6838, 0.359, 0.9641], ["Sr", 0.1948, 0.2445, 0.5945], ["O", 0.4425, 0.1982, 0.7467], ["O", 0.006, 0.0388, 0.5767], ["Mg", 0.0225, 0.0114, 0.6525], ["Sr", 0.737, 0.4884, 0.8865], ["O", 0.0232, 0.0143, 0.9644], ["O", 0.4737, 0.2145, 0.68], ["O", 0.2583, 0.3714, 0.689], ["O", 0.9602, 0.4377, 0.9638], ["O", 0.159, 0.7115, 0.8113], ["O", 0.7912, 0.799, 0.7097], ["O", 0.8401, 0.9665, 0.7664], ["Mg", 0.3714, 0.8192, 0.8194], ["O", 0.9842, 0.7714, 0.8581], ["O", 0.1172, 0.7862, 0.966], ["O", 0.1284, 0.4858, 0.741], ["O", 0.3349, 0.1556, 0.5759], ["Sr", 0.9555, 0.7012, 0.7913], ["O", 0.3495, 0.1817, 0.963], ["Mg", 0.1689, 0.6631, 0.593], ["Sr", 0.0126, 0.1596, 0.8751], ["Sr", 0.9709, 0.2102, 0.7486], ["Sr", 0.34, 0.9677, 0.7738], ["O", 0.4638, 0.6052, 0.6301], ["O", 0.6815, 0.3491, 0.5752], ["Sr", 0.9105, 0.6122, 0.9474], ["Sr", 0.6845, 0.746, 0.6701], ["Sr", 0.1854, 0.9662, 0.8369], ["O", 0.5458, 0.3743, 0.9131], ["O", 0.1886, 0.1209, 0.6298], ["Sr", 0.3376, 0.7034, 0.656], ["Sr", 0.6294, 0.2743, 0.8182], ["Sr", 0.2891, 0.1835, 0.7094], ["O", 0.9313, 0.1799, 0.9197], ["O", 0.0203, 0.5012, 0.5752], ["O", 0.0523, 0.2754, 0.7924], ["O", 0.0791, 0.0759, 0.7318], ["O", 0.6295, 0.6244, 0.8667], ["O", 0.175, 0.3594, 0.9644], ["O", 0.3552, 0.6906, 0.9636], ["O", 0.7541, 0.4693, 0.7377], ["O", 0.515, 0.0106, 0.962], ["Mg", 0.5246, 0.8473, 0.9495], ["O", 0.5374, 0.2929, 0.6259], ["Mg", 0.5057, 0.3069, 0.5901], ["Sr", 0.3714, 0.4968, 0.8585], ["O", 0.1137, 0.5824, 0.6807], ["Mg", 0.7572, 0.6492, 0.7333], ["Mg", 0.008, 0.7936, 0.8953], ["O", 0.689, 0.8621, 0.9647], ["Sr", 0.859, 0.9305, 0.9316], ["O", 0.7684, 0.1243, 0.7186], ["Mg", 0.0029, 0.9477, 0.76], ["Sr", 0.5761, 0.6106, 0.9164], ["Sr", 0.0467, 0.5814, 0.8515], ["Mg", 0.4676, 0.626, 0.5934], ["Sr", 0.7492, 0.253, 0.6184], ["O", 0.8594, 0.6804, 0.5767], ["O", 0.974, 0.7704, 0.7431], ["Sr", 0.175, 0.1942, 0.9354], ["O", 0.8851, 0.8308, 0.6331], ["Sr", 0.7526, 0.1955, 0.9485], ["Sr", 0.07, 0.4278, 0.9242], ["O", 0.1201, 0.9868, 0.9082], ["Sr", 0.9062, 0.0107, 0.8105], ["Sr", 0.7038, 0.5998, 0.6176], ["Sr", 0.005, 0.5817, 0.7224], ["Mg", 0.5184, 0.3435, 0.9492], ["Sr", 0.0746, 0.8885, 0.5999], ["O", 0.5604, 0.5754, 0.7469], ["Sr", 0.4666, 0.9192, 0.5914], ["Mg", 0.341, 0.5191, 0.9527], ["O", 0.9007, 0.0988, 0.651], ["O", 0.657, 0.5309, 0.6635], ["Sr", 0.3556, 0.0506, 0.6463], ["O", 0.2082, 0.7744, 0.6253], ["O", 0.0538, 0.6334, 0.904], ["O", 0.8595, 0.5086, 0.6221], ["O", 0.7948, 0.4803, 0.8414], ["Sr", 0.2769, 0.9659, 0.9415], ["Mg", 0.5698, 0.3986, 0.7567], ["Sr", 0.8071, 0.9744, 0.6074], ["Mg", 0.1297, 0.326, 0.8266], ["O", 0.5556, 0.8364, 0.9127], ["O", 0.3272, 0.6548, 0.5775], ["O", 0.1111, 0.4014, 0.8598], ["Mg", 0.992, 0.9035, 0.7109]]}, "structure_after_r2scan": {"lattice_angstrom": [[9.567, 5.524, 0.0], [-9.567, 5.524, 0.0], [0.0, 0.0, 51.878]], "sites_fractional": [["Ga", 0.0032, 0.4981, 0.54], ["Ga", 0.166, 0.8289, 0.5401], ["Ga", 0.9941, 0.9992, 0.5425], ["Ga", 0.1647, 0.333, 0.5327], ["Ga", 0.3255, 0.6634, 0.5426], ["Ga", 0.3334, 0.1624, 0.5416], ["Ga", 0.4985, 0.4938, 0.5429], ["Ga", 0.6601, 0.8271, 0.5444], ["Ga", 0.4997, 0.0006, 0.5321], ["Ga", 0.6681, 0.3341, 0.5407], ["Ga", 0.8343, 0.6703, 0.5419], ["Ga", 0.8265, 0.1599, 0.5455], ["N", 0.1666, 0.6633, 0.527], ["N", 0.3313, 0.999, 0.5271], ["N", 0.1662, 0.1648, 0.5286], ["N", 0.3346, 0.5011, 0.5288], ["N", 0.4953, 0.8293, 0.5291], ["N", 0.4986, 0.3306, 0.5285], ["N", 0.6622, 0.6633, 0.5297], ["N", 0.825, 0.9947, 0.5299], ["N", 0.6684, 0.1677, 0.5281], ["N", 0.8353, 0.5013, 0.5284], ["N", 0.0015, 0.8371, 0.5287], ["N", 0.9929, 0.3246, 0.5285], ["Ga", 0.1669, 0.6664, 0.4905], ["Ga", 0.3308, 0.9999, 0.4897], ["Ga", 0.1662, 0.1636, 0.4905], ["Ga", 0.3364, 0.5027, 0.4905], ["Ga", 0.5, 0.8301, 0.4907], ["Ga", 0.5001, 0.3336, 0.4913], ["Ga", 0.6666, 0.6665, 0.492], ["Ga", 0.8316, 0.9992, 0.4923], ["Ga", 0.6701, 0.1698, 0.4903], ["Ga", 0.8337, 0.5013, 0.4912], ["Ga", 0.9994, 0.8335, 0.4914], ["Ga", 0.9962, 0.332, 0.4904], ["N", 0.0, 0.5, 0.4784], ["N", 0.1667, 0.8333, 0.4784], ["N", 0.0, 0.0, 0.4784], ["N", 0.1667, 0.3333, 0.4784], ["N", 0.3333, 0.6667, 0.4784], ["N", 0.3333, 0.1667, 0.4784], ["N", 0.5, 0.5, 0.4784], ["N", 0.6667, 0.8333, 0.4784], ["N", 0.5, 0.0, 0.4784], ["N", 0.6667, 0.3333, 0.4784], ["N", 0.8333, 0.6667, 0.4784], ["N", 0.8333, 0.1667, 0.4784], ["Ga", 0.0, 0.5, 0.4407], ["Ga", 0.1667, 0.8333, 0.4407], ["Ga", 0.0, 0.0, 0.4407], ["Ga", 0.1667, 0.3333, 0.4407], ["Ga", 0.3333, 0.6667, 0.4407], ["Ga", 0.3333, 0.1667, 0.4407], ["Ga", 0.5, 0.5, 0.4407], ["Ga", 0.6667, 0.8333, 0.4407], ["Ga", 0.5, 0.0, 0.4407], ["Ga", 0.6667, 0.3333, 0.4407], ["Ga", 0.8333, 0.6667, 0.4407], ["Ga", 0.8333, 0.1667, 0.4407], ["N", 0.1667, 0.6667, 0.4284], ["N", 0.3333, 1.0, 0.4284], ["N", 0.1667, 0.1667, 0.4284], ["N", 0.3333, 0.5, 0.4284], ["N", 0.5, 0.8333, 0.4284], ["N", 0.5, 0.3333, 0.4284], ["N", 0.6667, 0.6667, 0.4284], ["N", 0.8333, 1.0, 0.4284], ["N", 0.6667, 0.1667, 0.4284], ["N", 0.8333, 0.5, 0.4284], ["N", 0.0, 0.8333, 0.4284], ["N", 1.0, 0.3333, 0.4284], ["Ga", 0.1667, 0.6667, 0.3906], ["Ga", 0.3333, 1.0, 0.3906], ["Ga", 0.1667, 0.1667, 0.3906], ["Ga", 0.3333, 0.5, 0.3906], ["Ga", 0.5, 0.8333, 0.3906], ["Ga", 0.5, 0.3333, 0.3906], ["Ga", 0.6667, 0.6667, 0.3906], ["Ga", 0.8333, 1.0, 0.3906], ["Ga", 0.6667, 0.1667, 0.3906], ["Ga", 0.8333, 0.5, 0.3906], ["Ga", 0.0, 0.8333, 0.3906], ["Ga", 1.0, 0.3333, 0.3906], ["N", 0.0, 0.5, 0.3783], ["N", 0.1667, 0.8333, 0.3783], ["N", 0.0, 0.0, 0.3783], ["N", 0.1667, 0.3333, 0.3783], ["N", 0.3333, 0.6667, 0.3783], ["N", 0.3333, 0.1667, 0.3783], ["N", 0.5, 0.5, 0.3783], ["N", 0.6667, 0.8333, 0.3783], ["N", 0.5, 0.0, 0.3783], ["N", 0.6667, 0.3333, 0.3783], ["N", 0.8333, 0.6667, 0.3783], ["N", 0.8333, 0.1667, 0.3783], ["Ga", 0.0, 0.5, 0.3406], ["Ga", 0.1667, 0.8333, 0.3406], ["Ga", 0.0, 0.0, 0.3406], ["Ga", 0.1667, 0.3333, 0.3406], ["Ga", 0.3333, 0.6667, 0.3406], ["Ga", 0.3333, 0.1667, 0.3406], ["Ga", 0.5, 0.5, 0.3406], ["Ga", 0.6667, 0.8333, 0.3406], ["Ga", 0.5, 0.0, 0.3406], ["Ga", 0.6667, 0.3333, 0.3406], ["Ga", 0.8333, 0.6667, 0.3406], ["Ga", 0.8333, 0.1667, 0.3406], ["N", 0.1667, 0.6667, 0.3282], ["N", 0.3333, 1.0, 0.3282], ["N", 0.1667, 0.1667, 0.3282], ["N", 0.3333, 0.5, 0.3282], ["N", 0.5, 0.8333, 0.3282], ["N", 0.5, 0.3333, 0.3282], ["N", 0.6667, 0.6667, 0.3282], ["N", 0.8333, 1.0, 0.3282], ["N", 0.6667, 0.1667, 0.3282], ["N", 0.8333, 0.5, 0.3282], ["N", 0.0, 0.8333, 0.3282], ["N", 1.0, 0.3333, 0.3282], ["H", 0.3333, 1.0, 0.3086], ["H", 0.1667, 0.1667, 0.3086], ["H", 0.3333, 0.5, 0.3086], ["H", 0.5, 0.8333, 0.3086], ["H", 0.6667, 0.6667, 0.3086], ["H", 0.6667, 0.1667, 0.3086], ["H", 0.8333, 0.5, 0.3086], ["H", 0.0, 0.8333, 0.3086], ["H", 1.0, 0.3333, 0.3086], ["Ga", 0.9999, 0.4921, 0.9973], ["Ga", 0.1537, 0.8186, 0.0003], ["Ga", 0.0084, 0.0054, 0.9982], ["Ga", 0.1673, 0.3333, 0.999], ["Ga", 0.3338, 0.6706, 0.9997], ["Ga", 0.3319, 0.1686, 0.9985], ["Ga", 0.4994, 0.5022, 0.9984], ["Ga", 0.6693, 0.844, 0.9986], ["Ga", 0.4925, 0.9978, 0.9976], ["Ga", 0.6681, 0.3392, 0.9981], ["Ga", 0.8356, 0.6722, 0.0079], ["Ga", 0.8379, 0.1686, 0.0081], ["N", 0.1625, 0.6574, 0.0126], ["N", 0.326, 0.9955, 0.0109], ["N", 0.1696, 0.1703, 0.0126], ["N", 0.3351, 0.5027, 0.012], ["N", 0.5012, 0.8384, 0.0123], ["N", 0.5018, 0.336, 0.0118], ["N", 0.6661, 0.6722, 0.0114], ["N", 0.8394, 0.0015, 0.0129], ["N", 0.6663, 0.1682, 0.0108], ["N", 0.8356, 0.5026, 0.012], ["N", 0.0003, 0.8389, 0.0141], ["N", 0.004, 0.3345, 0.0138], ["Ga", 0.1664, 0.6651, 0.0496], ["Ga", 0.3322, 0.9997, 0.0489], ["Ga", 0.1675, 0.1677, 0.0495], ["Ga", 0.3333, 0.5004, 0.0493], ["Ga", 0.4994, 0.8339, 0.0494], ["Ga", 0.4993, 0.3335, 0.0492], ["Ga", 0.6634, 0.6668, 0.0501], ["Ga", 0.8346, 0.9977, 0.0505], ["Ga", 0.6635, 0.1662, 0.0499], ["Ga", 0.8341, 0.4981, 0.0501], ["Ga", 0.0026, 0.8366, 0.0511], ["Ga", 0.0038, 0.3362, 0.0509], ["N", 0.0, 0.5, 0.0624], ["N", 0.1667, 0.8333, 0.0624], ["N", 0.0, 0.0, 0.0624], ["N", 0.1667, 0.3333, 0.0624], ["N", 0.3333, 0.6667, 0.0624], ["N", 0.3333, 0.1667, 0.0624], ["N", 0.5, 0.5, 0.0624], ["N", 0.6667, 0.8333, 0.0624], ["N", 0.5, 0.0, 0.0624], ["N", 0.6667, 0.3333, 0.0624], ["N", 0.8333, 0.6667, 0.0624], ["N", 0.8333, 0.1667, 0.0624], ["Ga", 0.0, 0.5, 0.1001], ["Ga", 0.1667, 0.8333, 0.1001], ["Ga", 0.0, 0.0, 0.1001], ["Ga", 0.1667, 0.3333, 0.1001], ["Ga", 0.3333, 0.6667, 0.1001], ["Ga", 0.3333, 0.1667, 0.1001], ["Ga", 0.5, 0.5, 0.1001], ["Ga", 0.6667, 0.8333, 0.1001], ["Ga", 0.5, 0.0, 0.1001], ["Ga", 0.6667, 0.3333, 0.1001], ["Ga", 0.8333, 0.6667, 0.1001], ["Ga", 0.8333, 0.1667, 0.1001], ["N", 0.1667, 0.6667, 0.1125], ["N", 0.3333, 1.0, 0.1125], ["N", 0.1667, 0.1667, 0.1125], ["N", 0.3333, 0.5, 0.1125], ["N", 0.5, 0.8333, 0.1125], ["N", 0.5, 0.3333, 0.1125], ["N", 0.6667, 0.6667, 0.1125], ["N", 0.8333, 1.0, 0.1125], ["N", 0.6667, 0.1667, 0.1125], ["N", 0.8333, 0.5, 0.1125], ["N", 0.0, 0.8333, 0.1125], ["N", 1.0, 0.3333, 0.1125], ["Ga", 0.1667, 0.6667, 0.1502], ["Ga", 0.3333, 1.0, 0.1502], ["Ga", 0.1667, 0.1667, 0.1502], ["Ga", 0.3333, 0.5, 0.1502], ["Ga", 0.5, 0.8333, 0.1502], ["Ga", 0.5, 0.3333, 0.1502], ["Ga", 0.6667, 0.6667, 0.1502], ["Ga", 0.8333, 1.0, 0.1502], ["Ga", 0.6667, 0.1667, 0.1502], ["Ga", 0.8333, 0.5, 0.1502], ["Ga", 0.0, 0.8333, 0.1502], ["Ga", 1.0, 0.3333, 0.1502], ["N", 0.0, 0.5, 0.1625], ["N", 0.1667, 0.8333, 0.1625], ["N", 0.0, 0.0, 0.1625], ["N", 0.1667, 0.3333, 0.1625], ["N", 0.3333, 0.6667, 0.1625], ["N", 0.3333, 0.1667, 0.1625], ["N", 0.5, 0.5, 0.1625], ["N", 0.6667, 0.8333, 0.1625], ["N", 0.5, 0.0, 0.1625], ["N", 0.6667, 0.3333, 0.1625], ["N", 0.8333, 0.6667, 0.1625], ["N", 0.8333, 0.1667, 0.1625], ["Ga", 0.0, 0.5, 0.2003], ["Ga", 0.1667, 0.8333, 0.2003], ["Ga", 0.0, 0.0, 0.2003], ["Ga", 0.1667, 0.3333, 0.2003], ["Ga", 0.3333, 0.6667, 0.2003], ["Ga", 0.3333, 0.1667, 0.2003], ["Ga", 0.5, 0.5, 0.2003], ["Ga", 0.6667, 0.8333, 0.2003], ["Ga", 0.5, 0.0, 0.2003], ["Ga", 0.6667, 0.3333, 0.2003], ["Ga", 0.8333, 0.6667, 0.2003], ["Ga", 0.8333, 0.1667, 0.2003], ["N", 0.1667, 0.6667, 0.2126], ["N", 0.3333, 1.0, 0.2126], ["N", 0.1667, 0.1667, 0.2126], ["N", 0.3333, 0.5, 0.2126], ["N", 0.5, 0.8333, 0.2126], ["N", 0.5, 0.3333, 0.2126], ["N", 0.6667, 0.6667, 0.2126], ["N", 0.8333, 1.0, 0.2126], ["N", 0.6667, 0.1667, 0.2126], ["N", 0.8333, 0.5, 0.2126], ["N", 0.0, 0.8333, 0.2126], ["N", 1.0, 0.3333, 0.2126], ["H", 0.3333, 1.0, 0.2323], ["H", 0.1667, 0.1667, 0.2323], ["H", 0.3333, 0.5, 0.2323], ["H", 0.5, 0.8333, 0.2323], ["H", 0.6667, 0.6667, 0.2323], ["H", 0.6667, 0.1667, 0.2323], ["H", 0.8333, 0.5, 0.2323], ["H", 0.0, 0.8333, 0.2323], ["H", 1.0, 0.3333, 0.2323], ["O", 0.7594, 0.2901, 0.6707], ["O", 0.4956, 0.5053, 0.9629], ["O", 0.0755, 0.9369, 0.6805], ["O", 0.1997, 0.826, 0.5737], ["Sr", 0.3197, 0.5523, 0.7188], ["Sr", 0.9959, 0.3228, 0.6816], ["Sr", 0.6681, 0.0404, 0.6746], ["Mg", 0.8558, 0.507, 0.5849], ["O", 0.7974, 0.6851, 0.9164], ["O", 0.1142, 0.1489, 0.8362], ["O", 0.7481, 0.7304, 0.8123], ["O", 0.7988, 0.1507, 0.5796], ["Sr", 0.2397, 0.2271, 0.7927], ["O", 0.3681, 0.0031, 0.8168], ["Sr", 0.1585, 0.5278, 0.784], ["O", 0.2872, 0.4975, 0.915], ["Sr", 0.6045, 0.2338, 0.7172], ["Sr", 0.9671, 0.671, 0.6579], ["O", 0.6171, 0.8041, 0.5788], ["O", 0.4971, 0.3708, 0.7939], ["O", 0.3779, 0.7619, 0.783], ["O", 0.5565, 0.0173, 0.6318], ["O", 0.0788, 0.9497, 0.7895], ["Mg", 0.7496, 0.6455, 0.8441], ["Sr", 0.5931, 0.8426, 0.8659], ["O", 0.7775, 0.037, 0.8498], ["O", 0.279, 0.4503, 0.8132], ["Sr", 0.5149, 0.6159, 0.7935], ["Mg", 0.6306, 0.3516, 0.6621], ["Sr", 0.3902, 0.3841, 0.6543], ["Sr", 0.2801, 0.7029, 0.8978], ["O", 0.3461, 0.7254, 0.8535], ["O", 0.4758, 0.7726, 0.6915], ["Sr", 0.618, 0.8644, 0.7363], ["O", 0.4709, 0.4668, 0.5783], ["O", 0.6707, 0.3499, 0.963], ["Sr", 0.1813, 0.2341, 0.5944], ["O", 0.4024, 0.1835, 0.7463], ["O", 0.9999, 0.0263, 0.577], ["Mg", 0.0074, 0.0114, 0.6529], ["Sr", 0.6958, 0.4633, 0.8874], ["O", 0.0305, 0.0047, 0.9641], ["O", 0.4529, 0.2201, 0.6801], ["O", 0.2412, 0.3744, 0.6873], ["O", 0.9445, 0.4188, 0.9651], ["O", 0.108, 0.6853, 0.8111], ["O", 0.7559, 0.7896, 0.7095], ["O", 0.7986, 0.9449, 0.7666], ["Mg", 0.3219, 0.7956, 0.8188], ["O", 0.9427, 0.7458, 0.8592], ["O", 0.0889, 0.7604, 0.9681], ["O", 0.086, 0.4552, 0.7392], ["O", 0.3338, 0.1545, 0.5765], ["Sr", 0.9087, 0.6835, 0.7905], ["O", 0.3388, 0.1797, 0.9635], ["Mg", 0.1553, 0.655, 0.5939], ["Sr", 0.9714, 0.1408, 0.8747], ["Sr", 0.9237, 0.1898, 0.7493], ["Sr", 0.2978, 0.9509, 0.7729], ["O", 0.4594, 0.6069, 0.6307], ["O", 0.6756, 0.3456, 0.5757], ["Sr", 0.8873, 0.5886, 0.9471], ["Sr", 0.6602, 0.7423, 0.6691], ["Sr", 0.1372, 0.9422, 0.8355], ["O", 0.4971, 0.3551, 0.913], ["O", 0.1774, 0.1186, 0.6305], ["Sr", 0.3068, 0.6815, 0.6579], ["Sr", 0.5778, 0.2533, 0.819], ["Sr", 0.2522, 0.1696, 0.7085], ["O", 0.9124, 0.1627, 0.9207], ["O", 0.0151, 0.4967, 0.5746], ["O", 0.0054, 0.2578, 0.7929], ["O", 0.0421, 0.0671, 0.7317], ["O", 0.5907, 0.6097, 0.8677], ["O", 0.1656, 0.3468, 0.9644], ["O", 0.3464, 0.6831, 0.9647], ["O", 0.7161, 0.4563, 0.7392], ["O", 0.4905, 0.0014, 0.9621], ["Mg", 0.5053, 0.8422, 0.949], ["O", 0.5372, 0.3061, 0.6266], ["Mg", 0.5014, 0.3085, 0.5907], ["Sr", 0.332, 0.4845, 0.8578], ["O", 0.0863, 0.5759, 0.682], ["Mg", 0.7193, 0.6358, 0.7326], ["Mg", 0.9748, 0.7701, 0.8958], ["O", 0.6847, 0.8912, 0.9648], ["Sr", 0.856, 0.92, 0.9325], ["O", 0.7188, 0.1023, 0.7204], ["Mg", 0.9652, 0.9346, 0.7596], ["Sr", 0.5489, 0.6037, 0.9143], ["Sr", 0.0004, 0.5553, 0.851], ["Mg", 0.4628, 0.6268, 0.5937], ["Sr", 0.7507, 0.258, 0.6202], ["O", 0.8497, 0.6748, 0.5765], ["O", 0.9383, 0.7575, 0.7423], ["Sr", 0.1773, 0.1983, 0.9324], ["O", 0.8707, 0.83, 0.6335], ["Sr", 0.7325, 0.1708, 0.9489], ["Sr", 0.0453, 0.4102, 0.9244], ["O", 0.088, 0.9631, 0.9094], ["Sr", 0.8623, 0.9946, 0.8107], ["Sr", 0.6982, 0.5943, 0.618], ["Sr", 0.9664, 0.5631, 0.723], ["Mg", 0.5042, 0.339, 0.9492], ["Sr", 0.0564, 0.8744, 0.6014], ["O", 0.5223, 0.5628, 0.7467], ["Sr", 0.4355, 0.9079, 0.595], ["Mg", 0.326, 0.5113, 0.9526], ["O", 0.8877, 0.1002, 0.6518], ["O", 0.6711, 0.5408, 0.6642], ["Sr", 0.351, 0.0557, 0.646], ["O", 0.2184, 0.782, 0.625], ["O", 0.0196, 0.6107, 0.9051], ["O", 0.8763, 0.524, 0.6211], ["O", 0.7454, 0.455, 0.8428], ["Sr", 0.2368, 0.9536, 0.9438], ["Mg", 0.5284, 0.3846, 0.7571], ["Sr", 0.7967, 0.9757, 0.6078], ["Mg", 0.0865, 0.3074, 0.8267], ["O", 0.5208, 0.8214, 0.9123], ["O", 0.3186, 0.6517, 0.578], ["O", 0.0736, 0.3822, 0.8606], ["Mg", 0.9572, 0.8927, 0.7109]]}, "definitions": "The barrier for holes is the channel's valence edge less the insulator's, and that for electrons is the insulator's conduction edge less the channel's. By our own rule, the glass's valence edge passes over one filled level for every 20 anions, which in oxides usually puts it 0.2 to 0.7 eV under the highest, and with nitrogen can put it further. Its conduction edge passes over up to as many empty levels that are spread over fewer than ten atoms.", "run_times": ["r²SCAN and HSE06 on the channel's crystal (4 atoms): 11 s on 16 vCPUs (Intel Xeon).", "melt, quench and vibrations of the glass with PET-MAD, 6 runs (108 atoms): 1,718 to 2,074 s each on 4 vCPUs (AMD EPYC).", "r²SCAN relaxation of the glass in the DFT code, 6 runs (108 atoms): 118 to 768 s each on 16 vCPUs (AMD EPYC, Intel Xeon).", "levels of the glass in the DFT code, once with HSE06 and twice with dielectric-dependent PBE0, 6 runs (108 atoms): 316 to 507 s each on 16 vCPUs (AMD EPYC, Intel Xeon).", "melt and quench of the insulator on the channel with PET-MAD, 10 runs (291 atoms): 641 to 1,839 s each on 16 vCPUs (AMD EPYC, Intel Xeon).", "r²SCAN relaxation of the stack in the DFT code, 10 runs (381 atoms): 611 to 1,734 s each on 16 vCPUs (AMD EPYC, Intel Xeon)."]}